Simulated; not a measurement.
{"formula": "AcCrTeO6", "space_group": "P312", "property": "magnetic ground state among collinear orders", "method": {"name": "r²SCAN+U (U = 1 eV on Cr)", "program": "dft", "known_error": "On oxides and halides with a U in our tests, it told rightly whether a magnet has a net moment or is an antiferromagnet in 158 of 184, missed measured ordered moments by 0.3 μB on average, and gave an order to 10 of 11 that really have none."}, "notes": ["The moments are spins alone, and a site's is that within a sphere whose radius is about 0.4 of its atom's shortest bond.", "The values with spin–orbit coupling rest on a further run, with no atom moved and the spins started along c. All the others leave it out.", "In our tests on oxides, the gap in r²SCAN with a U missed measured ones by 0.5 eV on average, and was about as often too wide as too narrow."], "caution": "Some of these results are doubtful; see the notes after them.", "structure": {"cell": {"a": 5.202, "c": 5.389}, "sites": [["Cr", "1a", 0, 0, 0], ["Ac", "1d", "1/3", "2/3", 0.5], ["Te", "1e", "2/3", "1/3", 0], ["O", "6l", 0.3423, 0.0478, 0.798]], "relaxed_in": "r²SCAN+U (U = 1 eV on Cr)", "starting_structure": "a calculated one from the Alexandria database"}, "values": {"magnetic_order": "antiferromagnetic", "kind_of_order_is_decided_in_this_method": true, "net_moment_μB_per_formula_unit": 0.0, "site_moments_μB": {"Cr": [2.43, -2.43]}, "with_spin_orbit": {"sizes_of_spin_moments_μB": {"Cr": 2.43}}, "without_it_on_the_same_k_points": {"sizes_of_spin_moments_μB": {"Cr": 2.43}}, "list_of_orders": [{"order": "the ground state's order (spins opposed in 2/3 of the Cr–Cr pairs at 5.20 Å and none at 5.39 Å)", "energy_meV_per_magnetic_atom": -4.4}, {"order": "spins opposed in 2/3 of the Cr–Cr pairs at 5.20 Å and half at 5.39 Å", "energy_meV_per_magnetic_atom": -4.3}, {"order": "spins opposed in 2/3 of the Cr–Cr pairs at 5.20 Å and all at 5.39 Å", "energy_meV_per_magnetic_atom": -4.3}, {"order": "parallel spins", "energy_meV_per_magnetic_atom": 0}]}, "ground_state": {"method": "r²SCAN+U", "program": "dft", "energy_above_hull_meV_per_atom": 0}, "notes_on_the_results": {"notes": ["By their coarse meshes of k-points, the list's energies can be several meV off.", "Spins are opposed in 2/3 of the Cr–Cr pairs at 5.20 Å and in none at 5.39 Å. The spins form alternating (100) layers, 4.5 Å apart.", "This is the lowest state found from six collinear starts. The list's distances and energies, per Cr, are from rougher runs with fewer k-points, on the structure relaxed from parallel spins. With the full k-points, and relaxed only where that promised a gain, this state lies 4.4 meV per Cr below parallel spins. Relaxing this order promised next to no gain, so its structure is the one to which the parallel start relaxed. The list leaves out further states, from 0.0 up."]}}